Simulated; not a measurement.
{"formula": "La6RhZn2", "space_group": "P-62m", "property": "plasma frequency and Fermi velocity", "method": {"name": "r²SCAN", "program": "The DFT code and BoltzTraP2 26.3.1", "known_error": "In our tests on 28 metals, its plasma frequencies missed the measured ones by 13% in the median and were mostly too high, most of all in the magnets Fe and FeSn, at 1.7 and 2.6 times the measured."}, "notes": ["BoltzTraP2 interpolated the bands from 1088 irreducible k-points. The sums over the Fermi surface are at 300 K, without spin–orbit coupling, averaged over magnetic domains. The plasma frequency is Drude's, unscreened. All electrons are taken to have one mean free path λ, which isn't calculated. Correlations that make electrons heavier are left out.", "These are the figures of the magnetic order that is given, and can change much with that order."], "caution": "The crystal's structure or ground state is in some doubt; see the notes after the results.", "values": {"plasma_frequency_eV": 2.15, "rms_fermi_velocity_1e5_m_per_s": 2.26, "resistivity_times_mean_free_path_1e-16_ohm_m2": 26.2, "lowest_plasma_frequency_eV": 1.8, "highest_plasma_frequency_eV": 2.72, "resistivity_times_mean_free_path_along_best_axis_1e-16_ohm_m2": 16.7, "resistivity_times_mean_free_path_along_worst_axis_1e-16_ohm_m2": 36.7, "spin_polarisation_of_current_percent": 6}, "structure": {"cell": {"a": 8.825, "c": 3.887}, "sites": [["La", "3f", 0.4103, 0, 0], ["La", "3g", 0.7568, 0, 0.5], ["Rh", "1a", 0, 0, 0], ["Zn", "2d", "1/3", "2/3", 0.5]], "relaxed_in": "r²SCAN", "starting_structure": "a calculated one from the Alexandria database"}, "ground_state": {"method": "r²SCAN", "program": "dft", "energy_above_hull_meV_per_atom": 47, "magnetic_order": "ferromagnetic", "kind_of_order_is_decided_in_this_method": false}, "notes_on_the_results": {"notes": ["The plasma frequency is 1.80 eV in the ab plane and 2.72 along c, with a root mean square of 2.15.", "The resistivity times λ is 36.7 × 10⁻¹⁶ Ω m² in the ab plane and 16.7 along c, with a harmonic mean of 26.2.", "The mean plasma frequency is 1.57 eV for the majority spin and 1.48 eV for the minority spin, which add in squares. In these sums the two spins have 0.42 and 0.60 states per eV and atom, with root-mean-square velocities of 2.57 and 2.02 × 10⁵ m/s. With one relaxation time, the current's spin polarisation is 6%, in favour of the majority spin.", "The remaining notes are on the crystal's structure and ground state.", "The magnetic order is undecided, since the lowest states are too close to rank with confidence. DFT often gives a metal weak moments that the real one lacks, so this one's may not be real."]}, "run_times": {"this_property": ["r²SCAN single point with band energies, 8 runs (9 atoms, 468 k-points, spin-polarised): from 2.0 min (bands at 544 k-points) to 3.7 min (bands at 468 k-points) on 16 vCPUs (AMD EPYC), summing to 22 min.", "BoltzTraP2, band interpolation and Boltzmann transport, 4 runs (9 atoms): from 4 s (17 bands, 70 irreducible k-points) to 9 s (18 bands, 1,088 irreducible k-points) on 4 vCPUs (AMD EPYC), summing to 25 s.", "Together these used 5.9 vCPU-hours."]}}